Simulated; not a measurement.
{"formula": "Zr2Ni6Ga", "space_group": "P-3m1", "property": "plasma frequency and Fermi velocity", "method": {"name": "r²SCAN", "program": "The DFT code and BoltzTraP2 26.3.1", "known_error": "In our tests on 28 metals, its plasma frequencies missed the measured ones by 13% in the median and were mostly too high, most of all in the magnets Fe and FeSn, at 1.7 and 2.6 times the measured."}, "notes": ["BoltzTraP2 interpolated the bands from 10878 irreducible k-points. The sums over the Fermi surface are at 300 K, without spin–orbit coupling. The plasma frequency is Drude's, unscreened. All electrons are taken to have one mean free path λ, which isn't calculated. Correlations that make electrons heavier are left out."], "structure": {"cell": {"a": 5.045, "c": 5.428}, "sites": [["Zr", "2d", "1/3", "2/3", 0.1636], ["Ni", "6i", 0.1756, 0.8244, 0.6703], ["Ga", "1a", 0, 0, 0]], "relaxed_in": "r²SCAN", "starting_structure": "a calculated one from the Alexandria database"}, "values": {"plasma_frequency_eV": 3.54, "rms_fermi_velocity_1e5_m_per_s": 3.43, "resistivity_times_mean_free_path_1e-16_ohm_m2": 14.4, "lowest_plasma_frequency_eV": 3.15, "highest_plasma_frequency_eV": 4.22, "resistivity_times_mean_free_path_along_best_axis_1e-16_ohm_m2": 11.3, "resistivity_times_mean_free_path_along_worst_axis_1e-16_ohm_m2": 16.7}, "ground_state": {"method": "r²SCAN", "program": "dft", "energy_above_hull_meV_per_atom": 68, "magnetic_order": "none"}, "notes_on_the_results": {"notes": ["The plasma frequency is 3.15 eV in the ab plane and 4.22 along c, with a root mean square of 3.54. On their own k-mesh, these sums have 0.54 states per eV and atom at the Fermi level.", "The resistivity times λ is 16.7 × 10⁻¹⁶ Ω m² in the ab plane and 11.3 along c, with a harmonic mean of 14.4."]}, "run_times": {"this_property": ["r²SCAN single point with band energies (9 atoms, 486 k-points, bands at 88 k-points): 9 s on 4 vCPUs (AMD EPYC).", "r²SCAN single point with band energies, 23 runs (9 atoms, 486 k-points): from 10 s (bands at 181 k-points) to 67 s (bands at 1,088 k-points) on 16 vCPUs (Intel Xeon), summing to 8.0 min.", "BoltzTraP2, band interpolation and Boltzmann transport, 4 runs (9 atoms, 8 bands): from 3 s (88 irreducible k-points) to 10 s (1,286 irreducible k-points) on 4 vCPUs (AMD EPYC), summing to 20 s.", "BoltzTraP2, band interpolation and Boltzmann transport, 2 runs (9 atoms, 8 bands): 70 s (4,218 irreducible k-points) and 9.1 min (10,878 irreducible k-points) on 32 vCPUs.", "Together these used 7.6 vCPU-hours."]}}